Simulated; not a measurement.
{"formula": "Ca4FeNi2C5", "space_group": "C2/m", "property": "band gap", "method": {"name": "HSE06, without phonons or spin–orbit coupling", "program": "dft", "known_error": "In our tests HSE06 closed several narrow gaps, of up to 0.3 eV, and an optical one of 0.75 eV. A zero can also be false where the real crystal has a lower symmetry."}, "notes": ["The remaining notes are on the crystal's structure and ground state.", "r²SCAN puts the magnetic metals Cr, Fe and Co too low in energy beside many of their compounds, so one that has been made can seem unstable, most of all where that element is among its competing phases.", "r²SCAN can choose the wrong magnetic order, or give one to a crystal that really has none."], "caution": "The crystal's structure or ground state is in some doubt; see the notes after the results.", "values": {"band_gap_eV": 0.0}, "structure": {"cell": {"a": 11.094, "b": 3.837, "c": 9.701, "beta": 112.6}, "sites": [["Ca", "4i", 0.1011, 0, 0.3977], ["Ca", "4i", 0.2517, 0, 0.8347], ["Fe", "2a", 0, 0, 0], ["Ni", "4i", 0.4594, 0, 0.1643], ["C", "2b", 0, 0.5, 0], ["C", "4i", 0.3266, 0, 0.3885], ["C", "4i", 0.3979, 0, 0.3098]], "relaxed_in": "r²SCAN", "starting_structure": "a calculated one, made by putting other elements into a structure from the Materials Project or the Crystallography Open Database and relaxing it with the learned potential PET-OMat"}, "ground_state": {"method": "r²SCAN", "program": "dft", "energy_above_hull_meV_per_atom": 24, "band_gap_eV": 0.12, "magnetic_order": "antiferromagnetic"}, "notes_on_the_results": {"notes": ["The bands touch, cross or nearly do, so any gap is under 0.05 eV.", "The band edges aren't followed once the gap has closed, so how far the bands overlap or have crossed is unknown.", "The remaining notes are on the crystal's structure and ground state.", "Calculated moments can open a gap as narrow as this crystal's in one that is really a metal, as r²SCAN's do in TaSe₂, though a real gap may also be wider."]}, "run_times": {"this_property": ["HSE06 single point with band energies (24 atoms, 24 k-points, bands at 8 k-points, spin-polarised): 1.7 min on 16 vCPUs (AMD EPYC).", "HSE06 single point (24 atoms, 24 k-points, spin-polarised): 84 s on 16 vCPUs (AMD EPYC).", "Together these used 49 vCPU-minutes."]}}